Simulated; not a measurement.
{"formula": "RuI3Cl", "space_group": "Cmcm", "property": "magnetic ground state among collinear orders", "method": {"name": "r²SCAN+rVV10", "program": "dft", "known_error": "On insulators without a U in our tests, it told rightly whether a magnet has a net moment or is an antiferromagnet in 124 of 135, missed measured ordered moments by 0.4 μB on average, and gave an order to 9 of 22 that really have none. Its competing phases and elements may have used any of our builds. Put on one zero, their energies agreed within 0.13 meV per atom in nine of ten, but about one magnetic run in fifty ended in another state."}, "notes": ["The moments are spins alone, and a site's is that within a sphere whose radius is about 0.4 of its atom's shortest bond. That holds only a third to three quarters of a 4d or 5d ion's spin.", "A label such as I1 counts that element's sites, in the structure's order.", "The values with spin–orbit coupling rest on a further run, with no atom moved and the spins started along c. All the others leave it out.", "Without a U, the gap in r²SCAN+rVV10 of a compound with moments on an open d shell can be several times too narrow.", "The magnetic orders were compared without spin–orbit coupling, which is strong on Ru, and can change which is lowest."], "caution": "Some of these results are doubtful; see the notes after them.", "values": {"magnetic_order": "antiferromagnetic", "kind_of_order_is_decided_in_this_method": true, "net_moment_μB_per_formula_unit": 0.0, "site_moments_μB": {"Ru": [1.1, -1.1], "I1": [0.16, -0.16], "Cl": [0.09, -0.09]}, "with_spin_orbit": {"sizes_of_spin_moments_μB": {"Ru": 1.05, "I": {"from": 0.01, "to": 0.15}}}, "without_it_on_the_same_k_points": {"sizes_of_spin_moments_μB": {"Ru": 1.1, "I": {"from": 0.02, "to": 0.16}}}, "list_of_orders": [{"order": "the ground state's order (spins opposed in none of the Ru–Ru pairs at 3.97 Å and all at 6.35 Å)", "energy_meV_per_magnetic_atom": -18.2}, {"order": "spins opposed in half of the Ru–Ru pairs at 3.97 Å and all at 6.35 Å", "energy_meV_per_magnetic_atom": -15.8}, {"order": "spins opposed in none of the Ru–Ru pairs at 3.97 Å and half at 6.35 Å", "energy_meV_per_magnetic_atom": -12.6}, {"order": "spins opposed in half of the Ru–Ru pairs at 3.97 Å and half at 6.35 Å", "energy_meV_per_magnetic_atom": -11.0}, {"order": "spins opposed in all of the Ru–Ru pairs at 3.97 Å and half at 6.35 Å", "energy_meV_per_magnetic_atom": -9.1}, {"order": "parallel spins", "energy_meV_per_magnetic_atom": 0}]}, "structure": {"cell": {"a": 9.416, "b": 8.374, "c": 7.921}, "sites": [["Ru", "4c", 0, 0.0111, 0.25], ["I", "4c", 0, 0.3189, 0.25], ["I", "8e", 0.195, 0, 0], ["Cl", "4c", 0, 0.7307, 0.25]], "relaxed_in": "r²SCAN+rVV10", "starting_structure": "a calculated one from the Alexandria database"}, "ground_state": {"method": "r²SCAN+rVV10", "program": "dft", "energy_above_hull_meV_per_atom": 28}, "notes_on_the_results": {"notes": ["By their coarse meshes of k-points, the list's energies can be several meV off.", "Spins are parallel out to 3.96 Å, and opposed in all of the Ru–Ru pairs at 6.30 Å and in all at 7.34 Å. The spins form alternating (100) layers, 4.7 Å apart.", "This is the lowest state found from ten collinear starts. The list's distances and energies, per Ru, are from rougher runs with fewer k-points, on the structure relaxed from parallel spins. With the two compared states relaxed and with the full k-points, this state lies 23 meV per Ru below parallel spins. The list leaves out further states, from −8.1 up.", "The ground state's band edges weren't searched for again with spin–orbit coupling, so its gap with that may be too wide."]}}